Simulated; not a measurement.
{"formula": "MgZn7Se8", "space_group": "F-43m", "property": "point defect", "of": {"defect": "Mn on Mg's site"}, "method": {"name": "r²SCAN supercell at one k-point, searched from several starting structures in PBEsol, corrected for its size, and set against HSE06's band edges, with the energies of the states that are stable or nearly so from a larger supercell of 128 atoms", "program": "VASP 6.6.1, with our DFT code for the band edges and the permittivity, and pydefect 0.10.1 for the correction", "known_error": "Twenty-nine levels of Ti to Cu, nearly all in tetrahedral semiconductors, were 0.2 eV from measured ones on average, but both in gaps of over 3.5 eV were 0.8 too high; formation energies were 0.5 eV off for Schottky and Frenkel pairs, nearly all in halides, and a like calculation of neutral oxygen vacancies was 0.8 eV off; those tests had no larger supercell."}, "notes": ["Where Mn has a partly filled d or f shell, its levels are less sure, since r²SCAN misplaces such a shell.", "The remaining notes are on the crystal's structure and ground state.", "The gap in r²SCAN is typically 20 to 30% too narrow, by our tests."], "caution": "Some of these results are doubtful; see the notes after them.", "values": {"host_band_gap_eV": 2.49, "stable_charges": [0], "transition_levels": [], "formation_energy_with_fermi_level_at_valence_band_top_eV": {"+2": 0.36, "+1": 0.05, "0": 0.0}, "formation_energy_with_fermi_level_in_mid_gap_eV": 0.0, "growth_for_these_energies": {"favours_the_defect": "most", "chemical_potentials_from_elements_at_0_K_eV": {"Mn": -1.74, "Mg": -2.8}, "in_equilibrium_with": ["the phases into which the crystal would decompose, in its place", "solid ZnSe from the Materials Project", "solid MnSe from the Materials Project"]}, "unpaired_electrons": {"0": 5}}, "structure": {"cell": {"a": 11.402}, "sites": [["Mg", "4a", 0, 0, 0], ["Zn", "4b", 0.5, 0.5, 0.5], ["Zn", "24g", 0, 0.25, 0.25], ["Se", "16e", 0.128, 0.128, 0.128], ["Se", "16e", 0.6251, 0.6251, 0.6251]], "relaxed_in": "r²SCAN", "starting_structure": "an ordered model of a disordered alloy, made by putting other elements into a structure from the Materials Project or the Crystallography Open Database and relaxing it with the learned potential PET-OMat"}, "ground_state": {"method": "r²SCAN", "program": "our DFT code", "energy_above_hull_meV_per_atom": 9, "magnetic_order": "none"}, "notes_on_the_results": {"notes": ["Charges from +3 to −1 were calculated, in a supercell of 64 atoms whose images lie 11.4 Å apart. There, at one mean-value k-point, away from Γ, VASP relaxed 23 defect structures with PBEsol, and then, with r²SCAN, the best at each charge that the defect held. A relaxation stops, often at its first step in the second functional, once it is predicted to gain under 4 meV more in the first or 8 meV in the second, and that gain is counted. One that runs out of steps may have up to 50 meV left. The size correction (after Kumagai and Oba) uses a static permittivity of 9.1.", "Aligned by the mean electrostatic potential, HSE06's valence-band top lies 0.33 eV below r²SCAN's, and its conduction-band bottom 0.20 eV above r²SCAN's, whose gap is 1.95 eV with the supercell's settings. Unless it is said below, a deep level stays put while those edges move, so its depth changes by that edge's shift.", "With r²SCAN, VASP also relaxed the states that are stable or nearly so in a larger supercell, of 128 atoms whose images lie 16.1 Å apart, and corrected them likewise. That changed their energies by 0.00 eV at +1 and 0.00 eV at 0. The results include those changes, while the structures and any other state's energy are the first cell's. Counting from the valence-band top, the first cell alone gave no level in the gap.", "The defect is neutral at every Fermi level, with no level in the gap. No positive state was found to be stable in the gap (though the crossing (+1/0) lies only 0.04 eV inside the valence band).", "At a charge of 0, with five unpaired electrons and 97% of the atoms' spin on one Mn, it has 4 Se at 2.52 Å, where Mg had 4 Se at 2.53 Å.", "These energies put the crystal 9 meV per atom above its competing phases of other formulas, which is within the functional's error, so it is taken as level with them, which narrows the chemical potentials' range or fixes them.", "With the Fermi level at the valence-band top, the formation energy is 1.02 eV at a charge of +3 and 4.89 eV at −1. By these runs those charges are never stable, and in a larger cell the defect may not keep them.", "Elemental Mn is taken as antiferromagnetic, body-centred cubic δ-Mn. That came out below α-Mn, the real form at room temperature, in the collinear magnetic orders that we calculated.", "At a charge of +2 and +1, where it isn't stable, the last carriers may be the band's own, which only so small a cell holds near the defect. Only the nearest neighbours are listed, so longer bonds may be left out. HSE06 often makes so wide a gap too narrow, by a few tenths of an eV or, in the widest, by over 2 eV, so levels may lie further from one edge or both than is given, and one just inside the true gap may be missed. The edges' error also passes into the formation energies of charged states, and of those with a shallow or localised carrier."]}, "run_times": {"this_property": ["Our DFT code, r²SCAN single point (16 atoms, 3×3×3 k-mesh): 11 s on 4 vCPUs (AMD EPYC).", "Our DFT code, HSE06 single point with band energies (16 atoms, 3×3×3 k-mesh, bands at 1 k-point): 47 s on 16 vCPUs (AMD EPYC).", "Our DFT code, r²SCAN single point with band energies (16 atoms, 4×4×4 k-mesh, bands at 4 k-points): 15 s on 4 vCPUs (AMD EPYC).", "Our DFT code, r²SCAN DFPT Γ-point phonons, permittivity and Born charges with their ground state (16 atoms, 4×4×4 k-mesh, further k-points of its own for the field's response): 81 s on 16 vCPUs (AMD EPYC).", "pydefect, finite-size charge corrections, 24 runs: 2 to 3 s each on 4 vCPUs (AMD EPYC), summing to 60 s.", "Its runs, timed or not, include those on the perfect crystal, and any on an element, but not those behind its hull of competing phases."]}}